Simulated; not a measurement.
{"title": "Diffusion of Re through TiAl₃, by Al vacancies", "series": ["Guests in TiAl₃, on the Al site", "Re in intermetallic compounds, on a host atom's site"], "method": "Plane-wave PAW DFT in our DFT code, in a neutral periodic cell of the ideal crystal, of fixed size, at 0 K, with no zero-point energy or spin–orbit coupling. The learned potential PET-MAD-S 1.6 proposed starting structures, and gives none of the values. r²SCAN relaxed them with quicker settings: a 2×2×2 k-mesh, a smearing of 0.2 eV, coarser grids, larger cores for a host's late metals, and plane waves that fade out around 390 eV. r²SCAN's energies are single points at those structures, on a 6×6×5 mesh (interpolated from a coarser one) with that cutoff at 450 eV and a search for lower electronic and magnetic states, and are extrapolated from a smearing of 0.1 eV to none. PBEsol, RPBE and optB86b-vdW gave single points on the coarse mesh, with spin only where r²SCAN has moments and with those structures stretched to each one's own lattice, and take r²SCAN's correction for the mesh.", "search": "The potential found 30 forms and tried 118 paths between them. r²SCAN then made 21 relaxations, screened the saddles that could matter by single points, and made 9 climbing-image elastic bands, from bent starts. No saddle's vibrations were calculated. The search allows one vacancy, within 5.2 Å of the guest, and at most one host atom on a wrong site, so it leaves out clusters of vacancies. This is diffusion through the perfect lattice, while in a real film grain boundaries are often much faster.", "definitions": "The migration barrier is the highest saddle of the lowest path found on which the guest can travel without end, over the defect's lowest form. The pair has to travel as a whole, so the vacancy must also get round the guest, or leave it and come back. A binding energy is positive where the two attract. The activation energies are the highest saddle over the lone guest on its site, with and without the cost of making the vacancy, and hold at low temperature while few guests are paired. But where a vacancy costs less than the binding energy, most guests on these sites are paired in equilibrium, so the one with equilibrium vacancies counts from the pair, and equals the migration barrier. Clusters aren't allowed for. A guest that prefers another sort of site has to pay that difference too. A removed host atom goes to a reservoir at either of two limits. Each is where the host meets that pure element (hexagonal close-packed Ti; face-centred cubic Al) or, if that comes first, where the other element's vacancies cost nothing. Each method has its own limits, which are named as in r²SCAN. These are outer bounds, which ignore antisites, the host's other compounds and any that the guest would form. A relaxation volume is by how much the defect would swell the crystal at a fixed shape (which the bulk modulus also assumes), and directions are on the conventional cell's three axes.", "known_errors": "Against measurements, the main method's activation energies with equilibrium vacancies, taken at a pure element's chemical potential or midway between the two and not at these records' narrower limits, were 51% off on average (2.25 eV, and at worst 101% too high, for Mo in MoSi₂) for 10 cases in TiC, ZrC, NbC, NiAl, MoSi₂, TiSi₂, CoSi₂ and TiN, and 9 were too high. That misses our mark for the values. The other functionals erred alike. The cell's size and the search's limits explain a part. The rest, which wasn't tested, is probably that real samples are off stoichiometry, and diffuse by clusters of defects or along boundaries. So diffusion in a real film may be many decades faster. The barrier wasn't checked apart from the other terms. In tests, a final mesh 1.6 times as dense moved 9 barriers by 0.01 eV on average (0.4% of their size, and 0.03 eV at most), and 21 vacancies' formation energies by 0.03 eV on average (1.4% of their size, and 0.13 eV at most). Cells of twice the size moved 14 barriers by 0.09 eV on average (3.0% of their size, and 0.39 eV at most), and 12 vacancies' formation energies by 0.07 eV on average (2.3% of their size, and 0.29 eV at most). VASP in our DFT code's place moved 7 barriers by 0.01 eV on average (0.3% of their size, and 0.02 eV at most), and 4 vacancies' formation energies by 0.01 eV on average (0.3% of their size, and 0.02 eV at most). The search can miss a lower path or form. Of 53 routes that a test searched again, twice as hard and with other potentials, 4 ended with a saddle or a resting form over 0.1 eV lower, and 2 with one that much higher, by up to 23% of the barrier. Binding energies are less sure in proportion. The denser mesh moved 7 of them by 0.03 eV on average (9% of their size, and 0.06 eV at most), and the larger cells moved 10 by 0.04 eV (10%, and 0.14 eV at most).", "doubts": ["Some of these results are doubtful; see the notes after them."], "host": {"name": "TiAl₃", "structure": "TiAl₃ type", "space_group": "I4/mmm (139)", "r²SCAN lattice constants, Å": [3.825, 3.825, 8.56], "r²SCAN bulk modulus, GPa": 115, "supercell": "108 sites, at least 11.48 Å from their images", "formation energy, eV per atom": {"r²SCAN": -0.44, "PBEsol": -0.4, "RPBE": -0.39, "optB86b-vdW": -0.4}, "r²SCAN mean Bader charges, e": {"Ti": 0.9, "Al": -0.3}, "r²SCAN chemical potentials, in eV from the pure elements'": {"Ti-rich": {"Ti": 0.0, "Al": -0.58}, "Al-rich": {"Ti": -1.74, "Al": 0.0}}}, "values": {"migration barrier, eV": {"r²SCAN": 1.79, "PBEsol": 1.5, "RPBE": 1.55, "optB86b-vdW": 1.5}, "vacancy's formation energy, eV": {"against pure Al": {"r²SCAN": 2.55, "PBEsol": 2.56, "RPBE": 2.28, "optB86b-vdW": 2.44}, "Ti-rich": {"r²SCAN": 1.97, "PBEsol": 2.02, "RPBE": 1.76, "optB86b-vdW": 1.9}, "Al-rich": {"r²SCAN": 2.55, "PBEsol": 2.56, "RPBE": 2.28, "optB86b-vdW": 2.44}}, "activation energy with equilibrium vacancies, eV": {"Ti-rich": {"r²SCAN": 2.91, "PBEsol": 2.75, "RPBE": 2.62, "optB86b-vdW": 2.63}, "Al-rich": {"r²SCAN": 3.49, "PBEsol": 3.29, "RPBE": 3.14, "optB86b-vdW": 3.17}}, "binding energy of the lowest pair, eV": {"PBEsol": 0.76, "RPBE": 0.69, "optB86b-vdW": 0.77}, "activation energy at a fixed concentration of vacancies, eV": {"PBEsol": 0.74, "RPBE": 0.86, "optB86b-vdW": 0.73}, "the path's highest hop that moves the guest": {"in which": "the guest moves 2.53 Å", "its top over the lowest pair, eV": {"r²SCAN": 1.79, "PBEsol": 1.5, "RPBE": 1.55, "optB86b-vdW": 1.5}}, "directions": "That barrier is for travel within the (0 0 1) plane or any equivalent. A vacancy that goes further than 5.2 Å from the guest wasn't tried, and might open more directions at that barrier.", "migration barrier in all three dimensions (an upper bound), eV": {"r²SCAN": 2.29, "PBEsol": 2.06, "RPBE": 2.0, "optB86b-vdW": 2.01}}, "rates": {"about": "Each is log₁₀ of a rate in s⁻¹, as ν exp(−E/kT) with that functional's energy. ν is 1.6 THz, the frequency in a sine-shaped well of the limiting hop's r²SCAN height, length and mass. That leaves out the entropy and the number of equivalent hops, which can add two or more decades, and an error of 0.1 eV is 0.75 decades at 400 °C.", "one pair's passages over the highest saddle": {"100 °C": {"r²SCAN": -11.9, "PBEsol": -8.0, "RPBE": -8.7, "optB86b-vdW": -8.0}, "400 °C": {"r²SCAN": -1.2, "PBEsol": 1.0, "RPBE": 0.6, "optB86b-vdW": 1.0}, "800 °C": {"r²SCAN": 3.8, "PBEsol": 5.2, "RPBE": 4.9, "optB86b-vdW": 5.2}}}, "the lowest form, in r²SCAN": {"form": "The guest is on a site of Ti, 0.13 Å from its centre. Empty or shared site: Al (2.8 Å from the guest). An atom of Ti (2.7 Å from the guest) stands on a site of Al.", "guest's nearest atoms' distances, Å": {"Al": [2.58, 2.61, 2.79, 2.79, 2.82, 2.82, 2.83, 2.83, 2.86, 2.86], "Ti": [2.71]}, "guest's Bader charge, e": -3.76, "guest's Bader volume, Å³": 35.3, "guest's moment, μB": 0.0, "relaxation volume, Å³": -7.2, "atoms around the guest (x y z from it, Å)": "Al -1.87 -1.78 0.00; Al 1.92 -1.76 0.00; Ti -1.83 2.00 0.00; Al 0.03 -1.79 2.14; Al 0.03 -1.79 -2.14; Al -1.87 0.11 2.11; Al -1.87 0.11 -2.11; Al 1.92 0.13 2.08; Al 1.93 0.13 -2.08; Al 0.08 2.01 2.03; Al 0.08 2.01 -2.03"}, "the highest saddle, in r²SCAN": {"on a hop in which": "the guest moves 2.53 Å", "guest's nearest atoms' distances, Å": {"Ti": [2.55, 2.55], "Al": [2.6, 2.6, 2.87, 2.87, 2.88, 2.88]}, "guest's Bader charge, e": -2.47, "guest's Bader volume, Å³": 31.5, "guest's moment, μB": 0.0, "relaxation volume, Å³": -7.9, "atoms around the guest (x y z from it, Å)": "Ti 0.95 -0.95 2.17; Ti -0.95 0.95 -2.18; Al 0.97 -0.97 -2.21; Al -0.97 0.96 2.21; Al -0.85 2.74 0.01; Al -2.74 0.85 0.01; Al 0.86 -2.74 -0.01; Al 2.74 -0.86 -0.01"}, "path": {"about": "Energies here are r²SCAN's with the quicker settings, over form A, which is the lowest with the final ones. These hops can be repeated without end, and each round advances the guest by 1.91 Å along [1 0 0] on average.", "forms": {"A": {"energy, eV": 0.0, "form": "The guest is on a site of Ti, 0.13 Å from its centre. Empty or shared site: Al (2.8 Å from the guest). An atom of Ti (2.7 Å from the guest) stands on a site of Al."}, "B": {"energy, eV": 0.71, "form": "The guest is on a site of Al, 0.04 Å from its centre. Empty site: Al (2.8 Å from the guest)."}, "C": {"energy, eV": 0.95, "form": "The guest is on a site of Al, 0.06 Å from its centre. Empty site: Al (3.8 Å from the guest)."}, "D": {"energy, eV": 1.16, "form": "The guest is on a site of Al, 0.09 Å from its centre. Empty site: Al (2.6 Å from the guest)."}}, "hops": [{"from": "B", "to": "C", "in which": "an atom of Al moves 2.76 Å", "top, eV": 1.8}, {"from": "C", "to": "D", "in which": "an atom of Al moves 2.66 Å", "top, eV": 1.73}, {"from": "D", "to": "D", "in which": "the guest moves 2.53 Å", "top, eV": 1.82}, {"from": "D", "to": "C", "in which": "an atom of Al moves 2.66 Å", "top, eV": 1.73}, {"from": "C", "to": "B", "in which": "an atom of Al moves 2.76 Å", "top, eV": 1.8}]}, "notes_on_the_results": {"doubts": ["The host's atoms are arranged otherwise in the lowest pair than round the lone vacancy. The other methods take r²SCAN's choice for each, which may itself make their binding energies differ."]}, "run_times": ["r²SCAN relaxation of the perfect supercell, in our DFT code (108 atoms): 36 s on 16 vCPUs (AMD EPYC).", "r²SCAN single points at the full cutoff, on the fine mesh with a search for lower electronic states, and on the coarse mesh, in our DFT code, 9 runs (107 to 108 atoms): 520 to 1,320 s each on 16 vCPUs (AMD EPYC, Intel Xeon).", "single points in PBEsol, RPBE, optB86b-vdW, in our DFT code, 4 runs (107 to 108 atoms): 66 to 1,330 s each on 8 vCPUs (AMD EPYC, AMD EPYC 9755).", "relaxations of a reference crystal or molecule in each functional, in our DFT code, 8 runs (1 to 4 atoms): 5 to 48 s each on 8 vCPUs (AMD EPYC).", "a search for forms and paths with the learned potential PET-MAD-S 1.6, which only proposes structures (107 atoms): 1,435 s on 8 vCPUs (AMD EPYC).", "a stretch of the search for the lowest path, which is many r²SCAN relaxations and elastic bands, in our DFT code, 3 runs (107 atoms): 708 to 3,146 s each on 16 vCPUs (Intel Xeon).", "a search for single sites' forms with the learned potential PET-MAD-S 1.6, which only proposes structures, 2 runs (107 to 108 atoms): 145 to 367 s each on 4 vCPUs (AMD EPYC, Intel Xeon).", "r²SCAN relaxations of one site, in our DFT code, 2 runs (107 to 108 atoms): 139 to 753 s each on 8 vCPUs (AMD EPYC, Intel Xeon)."]}